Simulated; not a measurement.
{"formula": "La6Ru2RhAu", "space_group": "R3", "property": "orbital make-up of the electronic states", "method": {"name": "r²SCAN, with Löwdin's projections of the states", "program": "our DFT code", "known_error": "In our tests on 61 crystals, our DFT code and VASP agreed within 0.05 eV on a centre and 1 point on a share nine times in ten, but another choice of orbitals often changes a share by 10 to 60% of itself, and typically moves a centre by 0.1 eV, or by 0.3 for an early metal's d and 0.7 for a metal's p."}, "notes": ["Our DFT code projects the states on free atoms' orbitals, made orthogonal by Löwdin's method, and our own script averages over energy, so counts and shares are approximate.", "A shell's centre is the mean energy of the middle 80% of its filled states, over all its element's atoms, and its marks are the means around their 10% and 90% points. Its count includes its share of the bonds, so a formally empty shell has one too.", "Energies are from the Fermi level, and states are counted down to −12 eV, or −17 for La 5d. A shell may have gaps between its marks, so its centre is a mean and needn't be a level. Weight in a distant band can pull a mark far out, and the centre too.", "Densities of states are of both spins, and are converged to about 5%, except beside narrow peaks and in dips. Those at the Fermi level are averaged over about 0.1 eV, so beside a steep edge they take in its tail.", "The rest of the states lies in shells that aren't named, such as most elements' outer s, or in no orbital, as between the atoms. Most metals' empty p shells aren't projected on, so their neighbours' counts and shares take in part of that weight.", "The d shell of La is wide enough to take in part of the neighbours' states, so its weight in the filled states and at the Fermi level can be too high.", "The f shell of La is empty in the free atom, so its count is mixed in from other states, and its weight in the filled states and at the Fermi level depends much on the projection.", "These states are calculated without spin–orbit coupling, which would split Au 5d."], "structure": {"cell": {"a": 7.255, "c": 19.883}, "sites": [["La", "9b", 0.0041, 0.6446, 0], ["La", "9b", 0.0171, 0.3433, 0.505], ["Ru", "3a", 0, 0, 0.2491], ["Ru", "3a", 0, 0, 0.7532], ["Rh", "3a", 0, 0, 0.587], ["Au", "3a", 0, 0, 0.0848]], "relaxed_in": "r²SCAN", "starting_structure": "a calculated one from the Alexandria database"}, "values": {"filled_shells": {"La 5d": {"electrons_per_atom": 2.1, "centre_eV": -1.82, "lower_mark_eV": -3.8, "upper_mark_eV": -0.3}, "La 4f": {"electrons_per_atom": 0.2, "centre_eV": -1.71, "lower_mark_eV": -3.5, "upper_mark_eV": -0.3}, "Ru 4d": {"electrons_per_atom": 7.5, "centre_eV": -1.82, "lower_mark_eV": -2.6, "upper_mark_eV": -1.1}, "Rh 4d": {"electrons_per_atom": 8.3, "centre_eV": -2.74, "lower_mark_eV": -3.2, "upper_mark_eV": -1.8}, "Au 5d": {"electrons_per_atom": 9.5, "centre_eV": -5.32, "lower_mark_eV": -5.4, "upper_mark_eV": -5.2}}, "states_at_the_fermi_level_per_eV_per_atom": 0.55, "mean_states_per_eV_per_atom_in_ranges_from_the_fermi_level": {"−1.5 to 0 eV": 0.78, "−0.3 to 0 eV": 0.62, "0 to 0.3 eV": 0.66, "0 to 1.5 eV": 1.19}, "shares_at_the_fermi_level_percent": {"La 5d": 59, "Ru 4d": 8, "La 4f": 6, "Rh 4d": 2, "Au 5d": 1, "the rest": 24}, "states_at_the_fermi_level_per_eV_per_atom_of_its_element": {"La 5d": 0.54, "La 4f": 0.056, "Ru 4d": 0.22, "Rh 4d": 0.13, "Au 5d": 0.034}}, "ground_state": {"method": "r²SCAN", "program": "our DFT code", "energy_above_hull_meV_per_atom": 81, "magnetic_order": "none"}, "notes_on_the_results": {"notes": ["Within 1.5 eV of the Fermi level the density of states, per eV and atom and averaged over about 0.1 eV, is highest (1.74) at +1.30 eV. Within 1.5 eV of the Fermi level it is lowest (0.50) at +0.05 eV."]}, "run_times": {"this_property": ["Our DFT code, r²SCAN single point with density of states (10 atoms, 6×6×6 k-mesh, 11×11×11 k-mesh for the density of states): 58 s on 16 vCPUs (AMD EPYC)."]}}